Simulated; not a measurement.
{"material": "Sn(100) on CoSi₂(111) (fluorite structure)", "family": "metal films on silicides and a germanide", "design": {"metal": "Sn(100)", "substrate": "CoSi2(111)"}, "interface": "Sn(100) on CoSi₂(111) (fluorite structure)", "metal_structure": "β-tin", "model": "A clean film on a clean face, at 0 K. It is strained to a common cell with at least six of its atoms to a layer, and never to a smaller one or a multiple of that, even where the two lattices match, so it usually meets the face at many different sites. The work of adhesion is the work to part them, or twice the metal's surface energy if that is less. The contact angle follows from it by the Young–Dupré equation.", "method": "r²SCAN+rVV10 with PAW at 450 eV, in the DFT code. The learned potential PET-MAD searched for the face's reconstruction and the film's placing, and DFT relaxed the lowest that it found, with the ceramic's lower half held and the film's outer layers rigid. There is no dipole correction. Each material's crystal and surface energy, and an insulator's band edges, were calculated once beforehand, and aren't among this design's timed runs.", "check_against_measurements": {"summary": "No measurement of wetting was found for these crystals, so the values are unchecked. On insulating oxides and halides, the same method's changes were 0.73 J/m² off, against 0.84 for predicting none.", "properties": {}}, "known_limit": "The work to part is the strained film's, while the metal's surface energy is the unstrained one. The contact angle, the cap on the work of adhesion and any interface energy therefore mix the two, and may be biased where the strain changes the film's area by over 5%, as it does in this cell. The size of that bias wasn't calculated.", "caution": "Some of these results are doubtful; see the notes after them.", "work_of_adhesion_J_per_m2": 1.19, "work_to_part_J_per_m2": 1.79, "work_to_part_before_sides_relax_J_per_m2": 2.31, "work_to_part_by_PET_MAD_J_per_m2": 1.24, "given_back_as_sides_relax_J_per_m2": {"film": 0.48, "ceramic": 0.04}, "contact_angle_degrees": 0, "metal_surface_energy_J_per_m2": 0.59, "ceramic_surface_energy_mean_of_both_faces_J_per_m2": 1.98, "first_layer_above_highest_ceramic_atom_angstrom": 2.18, "first_layer_to_nearest_ceramic_atom": {"Sn–Si": {"least_angstrom": 2.83, "mean_angstrom": 2.88, "film_atoms": 12, "film_atoms_near_the_least": 12, "near_means_within_angstrom": 0.35}, "Sn–Co": {"least_angstrom": 2.63, "mean_angstrom": 2.92, "film_atoms": 12, "film_atoms_near_the_least": 10, "near_means_within_angstrom": 0.35}}, "in_the_top_angstrom_of_a_cell_of_the_bare_face": "1 Si and 1 Co", "area_angstrom2": 122.0, "film_principal_strains": [0.0661, 0.0302], "angle_as_laid_between_film_shortest_in_plane_bond_and_face_shortest_repeat_degrees": 14.6, "k_mesh": [4, 2, 1], "crystals": ["CoSi₂ is indexed in Fm-3m, with a = 5.308 Å, as DFT relaxed it. It started from the Crystallography Open Database's entry 1008148, which PET-MAD relaxed first."], "structure_relaxed_by_PET_MAD": {"cell_angstrom": [[5.63, 3.25, 0.0], [-9.383, 16.252, 0.0], [0.0, 0.0, 29.534]], "elements": ["Si", "Si", "Si", "Si", "Si", "Si", "Si", "Si", "Si", "Si", "Co", "Co", "Co", "Co", "Co", "Co", "Co", "Co", "Co", "Co", "Si", "Si", "Si", "Si", "Si", "Si", "Si", "Si", "Si", "Si", "Si", "Si", "Si", "Si", "Si", "Si", "Si", "Si", "Si", "Si", "Co", "Co", "Co", "Co", "Co", "Co", "Co", "Co", "Co", "Co", "Si", "Si", "Si", "Si", "Si", "Si", "Si", "Si", "Si", "Si", "Si", "Si", "Si", "Si", "Si", "Si", "Si", "Si", "Si", "Si", "Co", "Co", "Co", "Co", "Co", "Co", "Co", "Co", "Co", "Co", "Si", "Si", "Si", "Si", "Si", "Si", "Si", "Si", "Si", "Si", "Sn", "Sn", "Sn", "Sn", "Sn", "Sn", "Sn", "Sn", "Sn", "Sn", "Sn", "Sn", "Sn", "Sn", "Sn", "Sn", "Sn", "Sn", "Sn", "Sn", "Sn", "Sn", "Sn", "Sn", "Sn", "Sn", "Sn", "Sn", "Sn", "Sn", "Sn", "Sn", "Sn", "Sn", "Sn", "Sn", "Sn", "Sn", "Sn", "Sn", "Sn", "Sn", "Sn", "Sn", "Sn", "Sn", "Sn", "Sn"], "positions_angstrom": [[-3.748, 15.174, 5.5], [-7.501, 15.174, 5.5], [-1.872, 11.924, 5.5], [-5.625, 11.924, 5.5], [0.005, 8.673, 5.5], [-3.748, 8.673, 5.5], [1.881, 5.423, 5.5], [-1.872, 5.423, 5.5], [3.758, 2.173, 5.5], [0.005, 2.173, 5.5], [-5.623, 14.092, 6.154], [-3.746, 17.342, 6.154], [-3.746, 10.841, 6.154], [-1.869, 14.092, 6.154], [-1.869, 7.591, 6.154], [0.007, 10.841, 6.154], [0.007, 4.341, 6.154], [1.884, 7.591, 6.154], [1.884, 1.09, 6.154], [3.76, 4.341, 6.154], [-7.498, 13.008, 6.939], [-5.622, 16.259, 6.939], [-5.622, 9.758, 6.939], [-3.745, 13.008, 6.939], [-3.745, 6.508, 6.939], [-1.869, 9.758, 6.939], [-1.869, 3.257, 6.939], [0.008, 6.508, 6.939], [0.008, 0.007, 6.939], [1.884, 3.257, 6.939], [-5.63, 14.085, 8.44], [-3.753, 17.335, 8.44], [-3.753, 10.834, 8.44], [-1.876, 14.085, 8.44], [-1.876, 7.584, 8.44], [0.0, 10.834, 8.44], [0.0, 4.334, 8.44], [1.877, 7.584, 8.44], [1.877, 1.084, 8.44], [3.753, 4.334, 8.44], [-7.506, 13.001, 9.237], [-5.63, 16.252, 9.237], [-5.63, 9.751, 9.237], [-3.753, 13.001, 9.237], [-3.753, 6.501, 9.237], [-1.877, 9.751, 9.237], [-1.877, 3.25, 9.237], [-0.0, 6.501, 9.237], [0.0, 0.0, 9.237], [1.877, 3.25, 9.237], [-3.753, 15.17, 10.014], [-7.505, 15.166, 10.009], [-1.875, 11.917, 10.016], [-5.628, 11.919, 10.011], [0.002, 8.665, 10.01], [-3.755, 8.67, 10.01], [1.88, 5.419, 10.009], [-1.874, 5.42, 10.015], [3.752, 2.17, 10.01], [0.004, 2.168, 10.016], [-1.885, 16.234, 11.522], [-5.635, 16.256, 11.509], [-0.015, 12.995, 11.523], [-3.742, 13.002, 11.523], [1.876, 9.753, 11.511], [-1.873, 9.738, 11.511], [3.773, 6.506, 11.522], [-0.004, 6.484, 11.522], [-3.748, 19.494, 11.511], [1.865, 3.247, 11.522], [-3.763, 15.173, 12.346], [-7.508, 15.152, 12.34], [-1.873, 11.899, 12.35], [-5.633, 11.91, 12.341], [0.001, 8.649, 12.344], [-3.765, 8.666, 12.342], [1.883, 5.415, 12.33], [-1.88, 5.425, 12.347], [-5.641, 18.422, 12.344], [0.009, 2.152, 12.351], [-5.639, 14.077, 12.917], [-3.752, 17.341, 12.944], [-3.761, 10.823, 12.923], [-1.881, 14.08, 12.956], [-1.875, 7.592, 12.954], [0.009, 10.827, 12.947], [0.009, 4.337, 12.958], [1.875, 7.574, 12.913], [-7.494, 17.327, 12.954], [3.748, 4.331, 12.918], [1.919, 11.85, 14.998], [5.585, 7.544, 15.933], [-1.906, 18.462, 14.993], [3.721, 14.517, 15.0], [7.97, 8.932, 14.957], [1.307, 18.703, 14.994], [0.437, 15.422, 14.954], [3.218, 8.931, 14.996], [5.607, 4.799, 15.0], [3.643, 17.265, 15.93], [5.62, 11.975, 14.988], [9.44, 5.368, 14.989], [2.268, 16.505, 18.401], [5.434, 11.142, 18.15], [8.583, 5.675, 18.15], [-0.29, 15.041, 18.227], [2.646, 9.494, 18.289], [5.751, 4.084, 18.296], [3.937, 13.867, 18.413], [7.029, 8.432, 18.4], [0.819, 19.269, 18.414], [6.731, 15.448, 18.207], [9.683, 9.954, 18.412], [3.581, 20.907, 18.199], [2.671, 13.143, 21.1], [5.799, 7.726, 21.1], [-0.457, 18.56, 21.1], [5.486, 14.768, 21.1], [8.613, 9.351, 21.1], [2.358, 20.186, 21.1], [0.403, 15.446, 21.1], [3.531, 10.028, 21.1], [6.659, 4.611, 21.1], [3.218, 17.071, 21.1], [6.346, 11.654, 21.1], [9.473, 6.236, 21.1], [2.514, 16.664, 24.034], [5.642, 11.247, 24.034], [8.77, 5.83, 24.034], [-0.3, 15.039, 24.034], [2.827, 9.622, 24.034], [5.955, 4.205, 24.034], [3.374, 13.55, 24.034], [6.502, 8.132, 24.034], [0.247, 18.967, 24.034], [6.189, 15.175, 24.034], [9.317, 9.758, 24.034], [3.062, 20.592, 24.034]]}, "structure_relaxed_by_DFT": {"cell_angstrom": [[5.63, 3.25, 0.0], [-9.383, 16.252, 0.0], [0.0, 0.0, 29.534]], "elements": ["Si", "Si", "Si", "Si", "Si", "Si", "Si", "Si", "Si", "Si", "Co", "Co", "Co", "Co", "Co", "Co", "Co", "Co", "Co", "Co", "Si", "Si", "Si", "Si", "Si", "Si", "Si", "Si", "Si", "Si", "Si", "Si", "Si", "Si", "Si", "Si", "Si", "Si", "Si", "Si", "Co", "Co", "Co", "Co", "Co", "Co", "Co", "Co", "Co", "Co", "Si", "Si", "Si", "Si", "Si", "Si", "Si", "Si", "Si", "Si", "Si", "Si", "Si", "Si", "Si", "Si", "Si", "Si", "Si", "Si", "Co", "Co", "Co", "Co", "Co", "Co", "Co", "Co", "Co", "Co", "Si", "Si", "Si", "Si", "Si", "Si", "Si", "Si", "Si", "Si", "Sn", "Sn", "Sn", "Sn", "Sn", "Sn", "Sn", "Sn", "Sn", "Sn", "Sn", "Sn", "Sn", "Sn", "Sn", "Sn", "Sn", "Sn", "Sn", "Sn", "Sn", "Sn", "Sn", "Sn", "Sn", "Sn", "Sn", "Sn", "Sn", "Sn", "Sn", "Sn", "Sn", "Sn", "Sn", "Sn", "Sn", "Sn", "Sn", "Sn", "Sn", "Sn", "Sn", "Sn", "Sn", "Sn", "Sn", "Sn"], "positions_angstrom": [[-3.748, 15.174, 5.5], [-7.501, 15.174, 5.5], [-1.872, 11.924, 5.5], [-5.625, 11.924, 5.5], [0.005, 8.673, 5.5], [-3.748, 8.673, 5.5], [1.881, 5.423, 5.5], [-1.872, 5.423, 5.5], [3.758, 2.173, 5.5], [0.005, 2.173, 5.5], [-5.623, 14.092, 6.154], [-3.746, 17.342, 6.154], [-3.746, 10.841, 6.154], [-1.869, 14.092, 6.154], [-1.869, 7.591, 6.154], [0.007, 10.841, 6.154], [0.007, 4.341, 6.154], [1.884, 7.591, 6.154], [1.884, 1.09, 6.154], [3.76, 4.341, 6.154], [-7.498, 13.008, 6.939], [-5.622, 16.259, 6.939], [-5.622, 9.758, 6.939], [-3.745, 13.008, 6.939], [-3.745, 6.508, 6.939], [-1.869, 9.758, 6.939], [-1.869, 3.257, 6.939], [0.008, 6.508, 6.939], [0.008, 0.007, 6.939], [1.884, 3.257, 6.939], [-5.63, 14.085, 8.44], [-3.753, 17.335, 8.44], [-3.753, 10.834, 8.44], [-1.876, 14.085, 8.44], [-1.876, 7.584, 8.44], [0.0, 10.834, 8.44], [0.0, 4.334, 8.44], [1.877, 7.584, 8.44], [1.877, 1.084, 8.44], [3.753, 4.334, 8.44], [-7.506, 13.001, 9.237], [-5.63, 16.252, 9.237], [-5.63, 9.751, 9.237], [-3.753, 13.001, 9.237], [-3.753, 6.501, 9.237], [-1.877, 9.751, 9.237], [-1.877, 3.25, 9.237], [0.0, 6.501, 9.237], [0.0, 0.0, 9.237], [1.877, 3.25, 9.237], [-3.753, 15.169, 10.025], [-7.507, 15.167, 10.019], [-1.876, 11.918, 10.025], [-5.628, 11.919, 10.019], [0.0, 8.666, 10.022], [-3.754, 8.668, 10.019], [1.879, 5.419, 10.02], [-1.874, 5.419, 10.025], [3.752, 2.169, 10.021], [0.002, 2.169, 10.024], [-1.889, 16.238, 11.514], [-5.641, 16.258, 11.496], [-0.018, 12.999, 11.514], [-3.746, 13.006, 11.513], [1.871, 9.752, 11.499], [-1.878, 9.74, 11.497], [3.77, 6.512, 11.512], [-0.006, 6.488, 11.515], [-3.755, 19.498, 11.498], [1.862, 3.253, 11.514], [-3.767, 15.177, 12.362], [-7.519, 15.161, 12.347], [-1.877, 11.905, 12.36], [-5.634, 11.916, 12.349], [-0.007, 8.657, 12.357], [-3.766, 8.662, 12.347], [1.883, 5.422, 12.342], [-1.881, 5.431, 12.361], [-5.643, 18.42, 12.355], [0.008, 2.159, 12.36], [-5.645, 14.086, 12.916], [-3.754, 17.34, 12.944], [-3.76, 10.823, 12.916], [-1.883, 14.083, 12.959], [-1.878, 7.594, 12.958], [0.004, 10.834, 12.944], [0.008, 4.34, 12.962], [1.875, 7.582, 12.92], [-7.499, 17.331, 12.955], [3.751, 4.334, 12.918], [1.886, 11.892, 14.987], [5.566, 7.564, 15.879], [-1.907, 18.445, 14.983], [3.742, 14.516, 15.009], [8.001, 8.949, 14.974], [1.287, 18.748, 15.011], [0.478, 15.447, 14.964], [3.199, 8.98, 15.014], [5.626, 4.798, 15.013], [3.625, 17.281, 15.862], [5.64, 11.964, 14.986], [9.428, 5.414, 14.983], [2.258, 16.5, 18.334], [5.368, 11.132, 18.018], [8.554, 5.63, 18.01], [-0.31, 15.019, 18.136], [2.6, 9.437, 18.233], [5.679, 4.074, 18.234], [4.0, 13.918, 18.366], [7.022, 8.432, 18.316], [0.895, 19.302, 18.367], [6.819, 15.473, 18.096], [9.673, 9.948, 18.346], [3.653, 20.969, 18.096], [2.677, 13.14, 21.049], [5.804, 7.723, 21.049], [-0.451, 18.557, 21.049], [5.492, 14.765, 21.049], [8.619, 9.348, 21.049], [2.364, 20.182, 21.049], [0.409, 15.442, 21.049], [3.537, 10.025, 21.049], [6.664, 4.608, 21.049], [3.224, 17.067, 21.049], [6.352, 11.65, 21.049], [9.479, 6.233, 21.049], [2.52, 16.661, 23.982], [5.648, 11.244, 23.982], [8.776, 5.827, 23.982], [-0.294, 15.036, 23.982], [2.833, 9.619, 23.982], [5.961, 4.202, 23.982], [3.38, 13.546, 23.982], [6.508, 8.129, 23.982], [0.253, 18.963, 23.982], [6.195, 15.171, 23.982], [9.323, 9.754, 23.982], [3.068, 20.588, 23.982]]}, "work_of_adhesion_is_capped": "The calculated work to part is larger than the metal's own work of cohesion, so the work of adhesion is the latter. The work to part is the interface's, and a margin of under about 0.1 J/m² doesn't settle which would break first.", "notes_on_the_results": {"warnings": ["The first layer's atoms have moved sideways against one another by 0.8 Å in rms, so that layer has turned or rearranged under the rest of the film, and the results are for that structure. In PET-MAD this placing takes 1.24 J/m² to part, against a median of 1.22 for all 16."]}, "run_times": ["search of a film's placings with PET-MAD (138 atoms): 165 s on 16 vCPUs (AMD EPYC).", "r²SCAN+rVV10 relaxation of a slab, 6 runs (48 to 138 atoms): 30 to 764 s each on 16 vCPUs (AMD EPYC)."]}